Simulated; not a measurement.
{"formula": "La7Ni3", "space_group": "P6_3mc", "property": "plasma frequency and Fermi velocity", "method": {"name": "r²SCAN", "program": "The DFT code and BoltzTraP2 26.3.1", "known_error": "In our tests on 28 metals, its plasma frequencies missed the measured ones by 13% in the median and were mostly too high, most of all in the magnets Fe and FeSn, at 1.7 and 2.6 times the measured."}, "notes": ["BoltzTraP2 interpolated the bands from 555 irreducible k-points. The sums over the Fermi surface are at 300 K, without spin–orbit coupling. The plasma frequency is Drude's, unscreened. All electrons are taken to have one mean free path λ, which isn't calculated. Correlations that make electrons heavier are left out."], "values": {"plasma_frequency_eV": 1.83, "rms_fermi_velocity_1e5_m_per_s": 1.99, "resistivity_times_mean_free_path_1e-16_ohm_m2": 31.4, "lowest_plasma_frequency_eV": 1.67, "highest_plasma_frequency_eV": 2.11, "resistivity_times_mean_free_path_along_best_axis_1e-16_ohm_m2": 24.3, "resistivity_times_mean_free_path_along_worst_axis_1e-16_ohm_m2": 36.8}, "structure": {"cell": {"a": 10.026, "c": 6.533}, "sites": [["La", "2b", "1/3", "2/3", 0], ["La", "6c", 0.1257, 0.8743, 0.2274], ["La", "6c", 0.4627, 0.5373, 0.546], ["Ni", "6c", 0.1873, 0.8127, 0.7703]], "relaxed_in": "r²SCAN", "starting_structure": "a measured one from the Crystallography Open Database"}, "ground_state": {"method": "r²SCAN", "program": "dft", "energy_above_hull_meV_per_atom": 0, "magnetic_order": "none"}, "notes_on_the_results": {"notes": ["The plasma frequency is 1.67 eV in the ab plane and 2.11 along c, with a root mean square of 1.83.", "The resistivity times λ is 36.8 × 10⁻¹⁶ Ω m² in the ab plane and 24.3 along c, with a harmonic mean of 31.4."]}, "run_times": {"this_property": ["r²SCAN single point with band energies, 9 runs (20 atoms, 96 k-points): from 33 s (bands at 20 k-points) to 4.5 min (bands at 555 k-points) on 16 vCPUs (AMD EPYC), summing to 21 min.", "BoltzTraP2, band interpolation and Boltzmann transport, 5 runs (20 atoms): from 3 s (13 bands, 20 irreducible k-points) to 7 s (14 bands, 555 irreducible k-points) on 4 vCPUs (Intel Xeon), summing to 24 s.", "Together these used 5.7 vCPU-hours."]}}